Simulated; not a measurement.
{"material": "amorphous P₂Si₂O₉ on 4H-SiC", "family": "amorphous insulators on GaN and silicon carbide", "design": {"channel": "4H-SiC", "host": "P", "guest": "Si", "share": 0.5, "nitrogen": 0}, "what": "one periodic stack of amorphous P₂Si₂O₉ and 4H-SiC(0001), with two interfaces", "formula": "C120H24O84P16Si136", "method": "Quenched from the melt with the learned potential PET-MAD, and partly relaxed in r²SCAN with the channel's inner planes held. The barriers use this stack's line-up, HSE06 edges for the channel, and dielectric-dependent PBE0 edges for the vibrating glass. The channel is two mirrored halves, whose backs are capped with hydrogen and face each other across a gap.", "check_against_measurements": {"summary": "Barriers for holes were compared with 18 photoemission values from three groups, mostly of simple oxides on GaN. A change of insulator within one group's values was 0.63 eV off, against 1.03 eV for predicting no change, but among the metal oxides alone it was hardly better than predicting no change. Barriers for electrons failed the same check (1.6 eV off, no better than no change), and oxynitrides, the interface's own dipole and the other properties are unchecked.", "properties": {"barrier for holes": {"bar": "missed, with an error in a change of 0.63 eV, where 0.5 was allowed and predicting no change gives 1.03", "least_change_taken_as_resolved": "0.65 eV"}}, "failed": {"barrier for electrons": "an error in a change of 1.63 eV, against a bar of 0.50 and 1.60 for predicting no change"}}, "known_limit": "Against 12 measured cases on GaN and SiC, ten of this method's conduction edges were within about 0.8 eV, as often high as low. MgO's was about 3 eV too low, and that of an oxide of Al and Ti 1.5 eV too high. So a change in the barrier for electrons between insulators was no better than predicting none.", "caveats": ["By our own rule, a cell is partly crystallised if its cations' strongest Bragg peak is over half a perfect crystal's. Glassy ones have 0.15 to 0.4 of it, and some lie between.", "The hybrid's gaps of these glasses can miss those of real films by about 2 eV either way. Silica's is 9.9 eV against a measured 8.9 (Afanas'ev and Stesmans, 2000), and MgO's barriers on GaN are 2.3 eV for holes and 0.1 for electrons, against a measured 1.2 and 2.8 (Supardan and colleagues, 2019)."], "against_photoemission": "This very pair wasn't compared. In the check's SiO₂ on 4H-SiC, the insulator's conduction edge over the channel's valence edge is 0.13 eV above one group's measured value, and the barrier for holes is 0.88 eV above one group's measured value. This design may miss by another amount.", "quench_ps": 13.8, "partly_crystallised": false, "strongest_bragg_peak_of_the_cations": 0.274, "barriers_ev": {"electrons": 4.378, "holes": 1.683}, "r2scan_gap_at_one_k_point_ev": 1.771, "largest_force_left_ev_angstrom": 0.161, "structure_from_learned_potential": {"lattice_angstrom": [[9.228, 5.328, 0.0], [-9.228, 5.328, 0.0], [0.0, 0.0, 47.423]], "sites_fractional": [["Si", 0.9976, 0.5013, 0.5758], ["Si", 0.1691, 0.8357, 0.5768], ["Si", 0.0027, 0.0015, 0.5791], ["Si", 0.168, 0.3379, 0.5774], ["Si", 0.3313, 0.6608, 0.5788], ["Si", 0.333, 0.1657, 0.5767], ["Si", 0.4906, 0.5015, 0.58], ["Si", 0.6645, 0.839, 0.5785], ["Si", 0.4927, 0.9999, 0.5754], ["Si", 0.6712, 0.3391, 0.5777], ["Si", 0.8328, 0.6623, 0.5785], ["Si", 0.8296, 0.1658, 0.5771], ["C", 0.1674, 0.6677, 0.565], ["C", 0.3302, 0.0008, 0.5621], ["C", 0.1662, 0.1675, 0.5652], ["C", 0.3312, 0.5001, 0.5628], ["C", 0.4972, 0.8331, 0.5651], ["C", 0.5007, 0.3363, 0.5664], ["C", 0.6656, 0.6691, 0.5675], ["C", 0.8345, 0.0008, 0.5654], ["C", 0.6642, 0.1675, 0.5649], ["C", 0.8323, 0.5014, 0.5626], ["C", 0.9986, 0.8327, 0.566], ["C", 0.9965, 0.3319, 0.5649], ["Si", 0.1672, 0.6669, 0.5248], ["Si", 0.3326, 0.0, 0.5235], ["Si", 0.1666, 0.1668, 0.5249], ["Si", 0.3331, 0.5001, 0.5243], ["Si", 0.4992, 0.8325, 0.5248], ["Si", 0.5001, 0.3343, 0.5254], ["Si", 0.6661, 0.667, 0.5258], ["Si", 0.8338, 0.9999, 0.5249], ["Si", 0.6664, 0.1673, 0.5246], ["Si", 0.8329, 0.5004, 0.5239], ["Si", 0.9996, 0.8331, 0.5251], ["Si", 0.9994, 0.3329, 0.5247], ["C", 0.1667, 0.5, 0.5116], ["C", 0.3333, 0.8333, 0.5116], ["C", 0.1667, 1.0, 0.5116], ["C", 0.3333, 0.3333, 0.5116], ["C", 0.5, 0.6667, 0.5116], ["C", 0.5, 0.1667, 0.5116], ["C", 0.6667, 0.5, 0.5116], ["C", 0.8333, 0.8333, 0.5116], ["C", 0.6667, 1.0, 0.5116], ["C", 0.8333, 0.3333, 0.5116], ["C", 0.0, 0.6667, 0.5116], ["C", 0.0, 0.1667, 0.5116], ["Si", 0.1667, 0.5, 0.4717], ["Si", 0.3333, 0.8333, 0.4717], ["Si", 0.1667, 1.0, 0.4717], ["Si", 0.3333, 0.3333, 0.4717], ["Si", 0.5, 0.6667, 0.4717], ["Si", 0.5, 0.1667, 0.4717], ["Si", 0.6667, 0.5, 0.4717], ["Si", 0.8333, 0.8333, 0.4717], ["Si", 0.6667, 1.0, 0.4717], ["Si", 0.8333, 0.3333, 0.4717], ["Si", 0.0, 0.6667, 0.4717], ["Si", 0.0, 0.1667, 0.4717], ["C", 0.1667, 0.6667, 0.4584], ["C", 0.3333, 0.0, 0.4584], ["C", 0.1667, 0.1667, 0.4584], ["C", 0.3333, 0.5, 0.4584], ["C", 0.5, 0.8333, 0.4584], ["C", 0.5, 0.3333, 0.4584], ["C", 0.6667, 0.6667, 0.4584], ["C", 0.8333, 0.0, 0.4584], ["C", 0.6667, 0.1667, 0.4584], ["C", 0.8333, 0.5, 0.4584], ["C", 0.0, 0.8333, 0.4584], ["C", 0.0, 0.3333, 0.4584], ["Si", 0.1667, 0.6667, 0.4186], ["Si", 0.3333, 0.0, 0.4186], ["Si", 0.1667, 0.1667, 0.4186], ["Si", 0.3333, 0.5, 0.4186], ["Si", 0.5, 0.8333, 0.4186], ["Si", 0.5, 0.3333, 0.4186], ["Si", 0.6667, 0.6667, 0.4186], ["Si", 0.8333, 0.0, 0.4186], ["Si", 0.6667, 0.1667, 0.4186], ["Si", 0.8333, 0.5, 0.4186], ["Si", 0.0, 0.8333, 0.4186], ["Si", 0.0, 0.3333, 0.4186], ["C", 1.0, 0.5, 0.4054], ["C", 0.1667, 0.8333, 0.4054], ["C", 0.0, 0.0, 0.4054], ["C", 0.1667, 0.3333, 0.4054], ["C", 0.3333, 0.6667, 0.4054], ["C", 0.3333, 0.1667, 0.4054], ["C", 0.5, 0.5, 0.4054], ["C", 0.6667, 0.8333, 0.4054], ["C", 0.5, 1.0, 0.4054], ["C", 0.6667, 0.3333, 0.4054], ["C", 0.8333, 0.6667, 0.4054], ["C", 0.8333, 0.1667, 0.4054], ["Si", 1.0, 0.5, 0.3655], ["Si", 0.1667, 0.8333, 0.3655], ["Si", 0.0, 0.0, 0.3655], ["Si", 0.1667, 0.3333, 0.3655], ["Si", 0.3333, 0.6667, 0.3655], ["Si", 0.3333, 0.1667, 0.3655], ["Si", 0.5, 0.5, 0.3655], ["Si", 0.6667, 0.8333, 0.3655], ["Si", 0.5, 1.0, 0.3655], ["Si", 0.6667, 0.3333, 0.3655], ["Si", 0.8333, 0.6667, 0.3655], ["Si", 0.8333, 0.1667, 0.3655], ["C", 0.1667, 0.6667, 0.3522], ["C", 0.3333, 0.0, 0.3522], ["C", 0.1667, 0.1667, 0.3522], ["C", 0.3333, 0.5, 0.3522], ["C", 0.5, 0.8333, 0.3522], ["C", 0.5, 0.3333, 0.3522], ["C", 0.6667, 0.6667, 0.3522], ["C", 0.8333, 0.0, 0.3522], ["C", 0.6667, 0.1667, 0.3522], ["C", 0.8333, 0.5, 0.3522], ["C", 0.0, 0.8333, 0.3522], ["C", 0.0, 0.3333, 0.3522], ["H", 0.1667, 0.6667, 0.3296], ["H", 0.3333, 0.0, 0.3296], ["H", 0.1667, 0.1667, 0.3296], ["H", 0.3333, 0.5, 0.3296], ["H", 0.5, 0.8333, 0.3296], ["H", 0.5, 0.3333, 0.3296], ["H", 0.6667, 0.6667, 0.3296], ["H", 0.8333, 0.0, 0.3296], ["H", 0.6667, 0.1667, 0.3296], ["H", 0.8333, 0.5, 0.3296], ["H", 0.0, 0.8333, 0.3296], ["H", 0.0, 0.3333, 0.3296], ["Si", 0.0042, 0.5031, 0.0022], ["Si", 0.1674, 0.8324, 0.0001], ["Si", 0.0051, 0.0111, 0.9977], ["Si", 0.1683, 0.337, 0.001], ["Si", 0.3332, 0.6667, 0.0004], ["Si", 0.33, 0.1658, 0.9983], ["Si", 0.5053, 0.5056, 0.0006], ["Si", 0.6696, 0.8317, 0.0006], ["Si", 0.5, 0.0002, 0.0009], ["Si", 0.6689, 0.3358, 0.9994], ["Si", 0.8332, 0.6696, 0.0012], ["Si", 0.8319, 0.1746, 0.998], ["C", 0.1697, 0.6697, 0.0146], ["C", 0.3329, 0.0016, 0.0128], ["C", 0.1688, 0.1707, 0.0131], ["C", 0.3367, 0.5023, 0.0135], ["C", 0.5016, 0.8327, 0.0126], ["C", 0.4997, 0.3338, 0.0114], ["C", 0.6688, 0.6683, 0.0153], ["C", 0.8348, 0.0056, 0.0107], ["C", 0.6664, 0.1689, 0.0132], ["C", 0.8354, 0.5029, 0.013], ["C", 0.0014, 0.8393, 0.0117], ["C", 0.9996, 0.3333, 0.0139], ["Si", 0.1675, 0.6674, 0.0538], ["Si", 0.3331, 0.0005, 0.0529], ["Si", 0.167, 0.1672, 0.053], ["Si", 0.3341, 0.5004, 0.0533], ["Si", 0.5001, 0.8328, 0.0531], ["Si", 0.4996, 0.3329, 0.0525], ["Si", 0.6668, 0.6668, 0.0541], ["Si", 0.834, 0.0016, 0.0522], ["Si", 0.667, 0.1672, 0.053], ["Si", 0.8334, 0.5004, 0.0532], ["Si", 0.0003, 0.8349, 0.0526], ["Si", 0.9994, 0.3325, 0.0534], ["C", 0.1667, 0.5, 0.0663], ["C", 0.3333, 0.8333, 0.0663], ["C", 0.1667, 1.0, 0.0663], ["C", 0.3333, 0.3333, 0.0663], ["C", 0.5, 0.6667, 0.0663], ["C", 0.5, 0.1667, 0.0663], ["C", 0.6667, 0.5, 0.0663], ["C", 0.8333, 0.8333, 0.0663], ["C", 0.6667, 1.0, 0.0663], ["C", 0.8333, 0.3333, 0.0663], ["C", 0.0, 0.6667, 0.0663], ["C", 0.0, 0.1667, 0.0663], ["Si", 0.1667, 0.5, 0.1062], ["Si", 0.3333, 0.8333, 0.1062], ["Si", 0.1667, 1.0, 0.1062], ["Si", 0.3333, 0.3333, 0.1062], ["Si", 0.5, 0.6667, 0.1062], ["Si", 0.5, 0.1667, 0.1062], ["Si", 0.6667, 0.5, 0.1062], ["Si", 0.8333, 0.8333, 0.1062], ["Si", 0.6667, 1.0, 0.1062], ["Si", 0.8333, 0.3333, 0.1062], ["Si", 0.0, 0.6667, 0.1062], ["Si", 0.0, 0.1667, 0.1062], ["C", 0.1667, 0.6667, 0.1195], ["C", 0.3333, 0.0, 0.1195], ["C", 0.1667, 0.1667, 0.1195], ["C", 0.3333, 0.5, 0.1195], ["C", 0.5, 0.8333, 0.1195], ["C", 0.5, 0.3333, 0.1195], ["C", 0.6667, 0.6667, 0.1195], ["C", 0.8333, 0.0, 0.1195], ["C", 0.6667, 0.1667, 0.1195], ["C", 0.8333, 0.5, 0.1195], ["C", 0.0, 0.8333, 0.1195], ["C", 0.0, 0.3333, 0.1195], ["Si", 0.1667, 0.6667, 0.1593], ["Si", 0.3333, 0.0, 0.1593], ["Si", 0.1667, 0.1667, 0.1593], ["Si", 0.3333, 0.5, 0.1593], ["Si", 0.5, 0.8333, 0.1593], ["Si", 0.5, 0.3333, 0.1593], ["Si", 0.6667, 0.6667, 0.1593], ["Si", 0.8333, 0.0, 0.1593], ["Si", 0.6667, 0.1667, 0.1593], ["Si", 0.8333, 0.5, 0.1593], ["Si", 0.0, 0.8333, 0.1593], ["Si", 0.0, 0.3333, 0.1593], ["C", 1.0, 0.5, 0.1724], ["C", 0.1667, 0.8333, 0.1724], ["C", 0.0, 0.0, 0.1724], ["C", 0.1667, 0.3333, 0.1724], ["C", 0.3333, 0.6667, 0.1724], ["C", 0.3333, 0.1667, 0.1724], ["C", 0.5, 0.5, 0.1724], ["C", 0.6667, 0.8333, 0.1724], ["C", 0.5, 1.0, 0.1724], ["C", 0.6667, 0.3333, 0.1724], ["C", 0.8333, 0.6667, 0.1724], ["C", 0.8333, 0.1667, 0.1724], ["Si", 1.0, 0.5, 0.2124], ["Si", 0.1667, 0.8333, 0.2124], ["Si", 0.0, 0.0, 0.2124], ["Si", 0.1667, 0.3333, 0.2124], ["Si", 0.3333, 0.6667, 0.2124], ["Si", 0.3333, 0.1667, 0.2124], ["Si", 0.5, 0.5, 0.2124], ["Si", 0.6667, 0.8333, 0.2124], ["Si", 0.5, 1.0, 0.2124], ["Si", 0.6667, 0.3333, 0.2124], ["Si", 0.8333, 0.6667, 0.2124], ["Si", 0.8333, 0.1667, 0.2124], ["C", 0.1667, 0.6667, 0.2257], ["C", 0.3333, 0.0, 0.2257], ["C", 0.1667, 0.1667, 0.2257], ["C", 0.3333, 0.5, 0.2257], ["C", 0.5, 0.8333, 0.2257], ["C", 0.5, 0.3333, 0.2257], ["C", 0.6667, 0.6667, 0.2257], ["C", 0.8333, 0.0, 0.2257], ["C", 0.6667, 0.1667, 0.2257], ["C", 0.8333, 0.5, 0.2257], ["C", 0.0, 0.8333, 0.2257], ["C", 0.0, 0.3333, 0.2257], ["H", 0.1667, 0.6667, 0.2482], ["H", 0.3333, 0.0, 0.2482], ["H", 0.1667, 0.1667, 0.2482], ["H", 0.3333, 0.5, 0.2482], ["H", 0.5, 0.8333, 0.2482], ["H", 0.5, 0.3333, 0.2482], ["H", 0.6667, 0.6667, 0.2482], ["H", 0.8333, 0.0, 0.2482], ["H", 0.6667, 0.1667, 0.2482], ["H", 0.8333, 0.5, 0.2482], ["H", 0.0, 0.8333, 0.2482], ["H", 0.0, 0.3333, 0.2482], ["O", 0.4905, 0.4114, 0.9011], ["O", 0.213, 0.0714, 0.8238], ["P", 0.8474, 0.4984, 0.6265], ["Si", 0.1691, 0.8322, 0.9322], ["Si", 0.5995, 0.0681, 0.6839], ["O", 0.564, 0.8759, 0.7908], ["O", 0.6819, 0.3397, 0.9651], ["O", 0.6203, 0.0231, 0.6511], ["O", 0.3448, 0.3961, 0.6558], ["O", 0.6471, 0.0364, 0.8318], ["O", 0.6204, 0.1499, 0.9244], ["O", 0.753, 0.1129, 0.6976], ["O", 0.9515, 0.2404, 0.735], ["O", 0.8676, 0.4023, 0.9224], ["O", 0.1642, 0.8164, 0.9663], ["Si", 0.6536, 0.5902, 0.7781], ["O", 0.1961, 0.8633, 0.6115], ["O", 0.5836, 0.2107, 0.6841], ["Si", 0.4944, 0.5411, 0.8808], ["O", 0.4639, 0.2646, 0.8182], ["O", 0.121, 0.195, 0.6573], ["O", 0.4987, 0.4472, 0.7794], ["O", 0.7276, 0.6398, 0.8087], ["Si", 0.167, 0.0978, 0.9417], ["P", 0.0477, 0.9772, 0.7028], ["O", 0.3302, 0.1364, 0.6114], ["O", 0.9105, 0.9922, 0.7103], ["O", 0.201, 0.5174, 0.6547], ["O", 0.2225, 0.3844, 0.6995], ["P", 0.2539, 0.2833, 0.6799], ["P", 0.7305, 0.0124, 0.6324], ["O", 0.5338, 0.184, 0.8591], ["O", 0.6148, 0.5843, 0.8559], ["P", 0.9737, 0.3972, 0.7336], ["O", 0.8244, 0.1989, 0.9635], ["O", 0.3069, 0.1693, 0.8678], ["O", 0.8729, 0.4956, 0.6563], ["O", 0.0274, 0.0467, 0.9635], ["P", 0.6748, 0.6679, 0.9523], ["O", 0.6357, 0.4264, 0.713], ["Si", 0.7524, 0.2738, 0.9431], ["O", 0.564, 0.8799, 0.9243], ["P", 0.444, 0.778, 0.7074], ["O", 0.3106, 0.6431, 0.9657], ["O", 0.8091, 0.6662, 0.9665], ["O", 0.1353, 0.4905, 0.9208], ["Si", 0.5221, 0.031, 0.8522], ["O", 0.4666, 0.0022, 0.6098], ["Si", 0.4258, 0.2688, 0.7836], ["O", 0.9794, 0.502, 0.61], ["Si", 0.1644, 0.4985, 0.9543], ["O", 0.6635, 0.8745, 0.6138], ["O", 0.4646, 0.9329, 0.6995], ["Si", 0.5995, 0.8383, 0.7597], ["O", 0.1748, 0.3531, 0.6111], ["O", 0.2516, 0.2336, 0.7826], ["O", 0.4919, 0.6894, 0.8887], ["O", 0.7544, 0.5433, 0.758], ["P", 0.3723, 0.1374, 0.8401], ["O", 0.0172, 0.9279, 0.6699], ["O", 0.0595, 0.4969, 0.7556], ["O", 0.5028, 0.9186, 0.8771], ["Si", 0.8365, 0.0806, 0.7226], ["P", 0.0127, 0.517, 0.9069], ["O", 0.3067, 0.1524, 0.9637], ["P", 0.1936, 0.0659, 0.7903], ["O", 0.6098, 0.4376, 0.6594], ["O", 0.8394, 0.6335, 0.613], ["O", 0.2812, 0.6678, 0.7021], ["O", 0.213, 0.2177, 0.9167], ["Si", 0.3044, 0.4854, 0.6308], ["O", 0.0576, 0.6737, 0.9188], ["O", 0.648, 0.7184, 0.7616], ["O", 0.5488, 0.7523, 0.6921], ["P", 0.5933, 0.8569, 0.8927], ["O", 0.3974, 0.2801, 0.6919], ["O", 0.8077, 0.1464, 0.6126], ["O", 0.0704, 0.8775, 0.7195], ["O", 0.3386, 0.0048, 0.6553], ["O", 0.7198, 0.9855, 0.7455], ["P", 0.7343, 0.7132, 0.838], ["O", 0.4965, 0.9905, 0.9672], ["O", 0.343, 0.0824, 0.7788], ["O", 0.6756, 0.8041, 0.9663], ["P", 0.5605, 0.3448, 0.6839], ["O", 0.366, 0.9819, 0.8363], ["P", 0.3323, 0.0006, 0.6248], ["O", 0.8786, 0.7938, 0.8495], ["O", 0.3229, 0.4256, 0.8719], ["O", 0.3296, 0.64, 0.6124], ["O", 0.6828, 0.6708, 0.9218], ["O", 0.7082, 0.3622, 0.6121], ["Si", 0.5011, 0.9845, 0.9334], ["O", 0.4601, 0.5043, 0.6129], ["O", 0.6478, 0.7997, 0.8316], ["O", 0.0097, 0.0016, 0.6139], ["Si", 0.1827, 0.5075, 0.6879], ["O", 0.121, 0.9488, 0.9249], ["O", 0.1699, 0.1396, 0.7023], ["Si", 0.3239, 0.2935, 0.89], ["O", 0.0047, 0.5043, 0.8766], ["O", 0.8436, 0.0116, 0.6517], ["P", 0.6876, 0.3985, 0.7421], ["O", 0.026, 0.5031, 0.9682], ["O", 0.0211, 0.4477, 0.7022], ["P", 0.6906, 0.9427, 0.8138], ["O", 0.7448, 0.9265, 0.8847], ["O", 0.3365, 0.9081, 0.9221], ["O", 0.5348, 0.5337, 0.9659], ["O", 0.5664, 0.2764, 0.7585], ["O", 0.1706, 0.3582, 0.9663], ["O", 0.8044, 0.3594, 0.7337], ["Si", 0.0071, 0.0342, 0.6471], ["O", 0.8357, 0.0166, 0.8021], ["O", 0.0546, 0.9534, 0.7798], ["O", 0.4536, 0.7789, 0.7404]]}, "structure_after_r2scan": {"lattice_angstrom": [[9.228, 5.328, 0.0], [-9.228, 5.328, 0.0], [0.0, 0.0, 47.423]], "sites_fractional": [["Si", 0.9987, 0.5006, 0.5761], ["Si", 0.1693, 0.8346, 0.5769], ["Si", 0.0024, 0.0007, 0.5787], ["Si", 0.1682, 0.3354, 0.5774], ["Si", 0.3313, 0.6585, 0.5792], ["Si", 0.333, 0.1645, 0.5769], ["Si", 0.4916, 0.4995, 0.58], ["Si", 0.6639, 0.8372, 0.5784], ["Si", 0.493, 0.9988, 0.5757], ["Si", 0.6725, 0.3385, 0.5781], ["Si", 0.8334, 0.662, 0.5784], ["Si", 0.8295, 0.1639, 0.5774], ["C", 0.168, 0.6668, 0.5651], ["C", 0.3307, 0.9998, 0.5622], ["C", 0.1665, 0.1663, 0.565], ["C", 0.3317, 0.4983, 0.5629], ["C", 0.4968, 0.8319, 0.5652], ["C", 0.5014, 0.335, 0.5665], ["C", 0.6658, 0.6679, 0.5676], ["C", 0.834, 0.9995, 0.5653], ["C", 0.6646, 0.1666, 0.5651], ["C", 0.8331, 0.5007, 0.5627], ["C", 0.9991, 0.8322, 0.5658], ["C", 0.9969, 0.3307, 0.5652], ["Si", 0.1674, 0.6668, 0.525], ["Si", 0.3326, 0.9998, 0.5237], ["Si", 0.1668, 0.1667, 0.525], ["Si", 0.3332, 0.4997, 0.5245], ["Si", 0.4989, 0.8322, 0.525], ["Si", 0.5002, 0.334, 0.5256], ["Si", 0.6662, 0.6668, 0.5259], ["Si", 0.8336, 0.9998, 0.525], ["Si", 0.6664, 0.1671, 0.5248], ["Si", 0.833, 0.5002, 0.5241], ["Si", 0.9997, 0.8329, 0.5252], ["Si", 0.9993, 0.3326, 0.5249], ["C", 0.1667, 0.5, 0.5116], ["C", 0.3333, 0.8333, 0.5116], ["C", 0.1667, 1.0, 0.5116], ["C", 0.3333, 0.3333, 0.5116], ["C", 0.5, 0.6667, 0.5116], ["C", 0.5, 0.1667, 0.5116], ["C", 0.6667, 0.5, 0.5116], ["C", 0.8333, 0.8333, 0.5116], ["C", 0.6667, 1.0, 0.5116], ["C", 0.8333, 0.3333, 0.5116], ["C", 0.0, 0.6667, 0.5116], ["C", 0.0, 0.1667, 0.5116], ["Si", 0.1667, 0.5, 0.4717], ["Si", 0.3333, 0.8333, 0.4717], ["Si", 0.1667, 1.0, 0.4717], ["Si", 0.3333, 0.3333, 0.4717], ["Si", 0.5, 0.6667, 0.4717], ["Si", 0.5, 0.1667, 0.4717], ["Si", 0.6667, 0.5, 0.4717], ["Si", 0.8333, 0.8333, 0.4717], ["Si", 0.6667, 1.0, 0.4717], ["Si", 0.8333, 0.3333, 0.4717], ["Si", 0.0, 0.6667, 0.4717], ["Si", 0.0, 0.1667, 0.4717], ["C", 0.1667, 0.6667, 0.4584], ["C", 0.3333, 0.0, 0.4584], ["C", 0.1667, 0.1667, 0.4584], ["C", 0.3333, 0.5, 0.4584], ["C", 0.5, 0.8333, 0.4584], ["C", 0.5, 0.3333, 0.4584], ["C", 0.6667, 0.6667, 0.4584], ["C", 0.8333, 0.0, 0.4584], ["C", 0.6667, 0.1667, 0.4584], ["C", 0.8333, 0.5, 0.4584], ["C", 0.0, 0.8333, 0.4584], ["C", 0.0, 0.3333, 0.4584], ["Si", 0.1667, 0.6667, 0.4186], ["Si", 0.3333, 0.0, 0.4186], ["Si", 0.1667, 0.1667, 0.4186], ["Si", 0.3333, 0.5, 0.4186], ["Si", 0.5, 0.8333, 0.4186], ["Si", 0.5, 0.3333, 0.4186], ["Si", 0.6667, 0.6667, 0.4186], ["Si", 0.8333, 0.0, 0.4186], ["Si", 0.6667, 0.1667, 0.4186], ["Si", 0.8333, 0.5, 0.4186], ["Si", 0.0, 0.8333, 0.4186], ["Si", 0.0, 0.3333, 0.4186], ["C", 1.0, 0.5, 0.4054], ["C", 0.1667, 0.8333, 0.4054], ["C", 0.0, 0.0, 0.4054], ["C", 0.1667, 0.3333, 0.4054], ["C", 0.3333, 0.6667, 0.4054], ["C", 0.3333, 0.1667, 0.4054], ["C", 0.5, 0.5, 0.4054], ["C", 0.6667, 0.8333, 0.4054], ["C", 0.5, 1.0, 0.4054], ["C", 0.6667, 0.3333, 0.4054], ["C", 0.8333, 0.6667, 0.4054], ["C", 0.8333, 0.1667, 0.4054], ["Si", 1.0, 0.5, 0.3655], ["Si", 0.1667, 0.8333, 0.3655], ["Si", 0.0, 0.0, 0.3655], ["Si", 0.1667, 0.3333, 0.3655], ["Si", 0.3333, 0.6667, 0.3655], ["Si", 0.3333, 0.1667, 0.3655], ["Si", 0.5, 0.5, 0.3655], ["Si", 0.6667, 0.8333, 0.3655], ["Si", 0.5, 1.0, 0.3655], ["Si", 0.6667, 0.3333, 0.3655], ["Si", 0.8333, 0.6667, 0.3655], ["Si", 0.8333, 0.1667, 0.3655], ["C", 0.1667, 0.6667, 0.3522], ["C", 0.3333, 0.0, 0.3522], ["C", 0.1667, 0.1667, 0.3522], ["C", 0.3333, 0.5, 0.3522], ["C", 0.5, 0.8333, 0.3522], ["C", 0.5, 0.3333, 0.3522], ["C", 0.6667, 0.6667, 0.3522], ["C", 0.8333, 0.0, 0.3522], ["C", 0.6667, 0.1667, 0.3522], ["C", 0.8333, 0.5, 0.3522], ["C", 0.0, 0.8333, 0.3522], ["C", 0.0, 0.3333, 0.3522], ["H", 0.1667, 0.6667, 0.3296], ["H", 0.3333, 0.0, 0.3296], ["H", 0.1667, 0.1667, 0.3296], ["H", 0.3333, 0.5, 0.3296], ["H", 0.5, 0.8333, 0.3296], ["H", 0.5, 0.3333, 0.3296], ["H", 0.6667, 0.6667, 0.3296], ["H", 0.8333, 0.0, 0.3296], ["H", 0.6667, 0.1667, 0.3296], ["H", 0.8333, 0.5, 0.3296], ["H", 0.0, 0.8333, 0.3296], ["H", 0.0, 0.3333, 0.3296], ["Si", 0.0037, 0.5006, 0.002], ["Si", 0.1665, 0.8297, 0.0001], ["Si", 0.0036, 0.0081, 0.998], ["Si", 0.1677, 0.3346, 0.0011], ["Si", 0.3322, 0.6642, 0.0004], ["Si", 0.3281, 0.1624, 0.9982], ["Si", 0.5043, 0.5033, 0.0007], ["Si", 0.6686, 0.8294, 0.0006], ["Si", 0.4993, 0.9972, 0.0007], ["Si", 0.6679, 0.3322, 0.999], ["Si", 0.8325, 0.6671, 0.0013], ["Si", 0.8316, 0.1716, 0.9984], ["C", 0.1687, 0.6675, 0.0146], ["C", 0.3326, 0.9992, 0.0127], ["C", 0.168, 0.1685, 0.0133], ["C", 0.3362, 0.5002, 0.0137], ["C", 0.5009, 0.8305, 0.0127], ["C", 0.4988, 0.3312, 0.0111], ["C", 0.6681, 0.6663, 0.0153], ["C", 0.8337, 0.0028, 0.011], ["C", 0.6652, 0.166, 0.0132], ["C", 0.8344, 0.5002, 0.0128], ["C", 0.001, 0.8369, 0.0118], ["C", 0.999, 0.3311, 0.014], ["Si", 0.1673, 0.6671, 0.0536], ["Si", 0.333, 0.0002, 0.0527], ["Si", 0.1669, 0.1669, 0.0529], ["Si", 0.334, 0.5001, 0.0532], ["Si", 0.4999, 0.8322, 0.0529], ["Si", 0.4993, 0.3323, 0.0522], ["Si", 0.6667, 0.6666, 0.0539], ["Si", 0.8337, 0.001, 0.0522], ["Si", 0.6666, 0.1667, 0.0529], ["Si", 0.8334, 0.4999, 0.053], ["Si", 0.0002, 0.8345, 0.0525], ["Si", 0.9993, 0.3321, 0.0533], ["C", 0.1667, 0.5, 0.0663], ["C", 0.3333, 0.8333, 0.0663], ["C", 0.1667, 1.0, 0.0663], ["C", 0.3333, 0.3333, 0.0663], ["C", 0.5, 0.6667, 0.0663], ["C", 0.5, 0.1667, 0.0663], ["C", 0.6667, 0.5, 0.0663], ["C", 0.8333, 0.8333, 0.0663], ["C", 0.6667, 1.0, 0.0663], ["C", 0.8333, 0.3333, 0.0663], ["C", 0.0, 0.6667, 0.0663], ["C", 0.0, 0.1667, 0.0663], ["Si", 0.1667, 0.5, 0.1062], ["Si", 0.3333, 0.8333, 0.1062], ["Si", 0.1667, 1.0, 0.1062], ["Si", 0.3333, 0.3333, 0.1062], ["Si", 0.5, 0.6667, 0.1062], ["Si", 0.5, 0.1667, 0.1062], ["Si", 0.6667, 0.5, 0.1062], ["Si", 0.8333, 0.8333, 0.1062], ["Si", 0.6667, 1.0, 0.1062], ["Si", 0.8333, 0.3333, 0.1062], ["Si", 0.0, 0.6667, 0.1062], ["Si", 0.0, 0.1667, 0.1062], ["C", 0.1667, 0.6667, 0.1195], ["C", 0.3333, 0.0, 0.1195], ["C", 0.1667, 0.1667, 0.1195], ["C", 0.3333, 0.5, 0.1195], ["C", 0.5, 0.8333, 0.1195], ["C", 0.5, 0.3333, 0.1195], ["C", 0.6667, 0.6667, 0.1195], ["C", 0.8333, 0.0, 0.1195], ["C", 0.6667, 0.1667, 0.1195], ["C", 0.8333, 0.5, 0.1195], ["C", 0.0, 0.8333, 0.1195], ["C", 0.0, 0.3333, 0.1195], ["Si", 0.1667, 0.6667, 0.1593], ["Si", 0.3333, 0.0, 0.1593], ["Si", 0.1667, 0.1667, 0.1593], ["Si", 0.3333, 0.5, 0.1593], ["Si", 0.5, 0.8333, 0.1593], ["Si", 0.5, 0.3333, 0.1593], ["Si", 0.6667, 0.6667, 0.1593], ["Si", 0.8333, 0.0, 0.1593], ["Si", 0.6667, 0.1667, 0.1593], ["Si", 0.8333, 0.5, 0.1593], ["Si", 0.0, 0.8333, 0.1593], ["Si", 0.0, 0.3333, 0.1593], ["C", 1.0, 0.5, 0.1724], ["C", 0.1667, 0.8333, 0.1724], ["C", 0.0, 0.0, 0.1724], ["C", 0.1667, 0.3333, 0.1724], ["C", 0.3333, 0.6667, 0.1724], ["C", 0.3333, 0.1667, 0.1724], ["C", 0.5, 0.5, 0.1724], ["C", 0.6667, 0.8333, 0.1724], ["C", 0.5, 1.0, 0.1724], ["C", 0.6667, 0.3333, 0.1724], ["C", 0.8333, 0.6667, 0.1724], ["C", 0.8333, 0.1667, 0.1724], ["Si", 1.0, 0.5, 0.2124], ["Si", 0.1667, 0.8333, 0.2124], ["Si", 0.0, 0.0, 0.2124], ["Si", 0.1667, 0.3333, 0.2124], ["Si", 0.3333, 0.6667, 0.2124], ["Si", 0.3333, 0.1667, 0.2124], ["Si", 0.5, 0.5, 0.2124], ["Si", 0.6667, 0.8333, 0.2124], ["Si", 0.5, 1.0, 0.2124], ["Si", 0.6667, 0.3333, 0.2124], ["Si", 0.8333, 0.6667, 0.2124], ["Si", 0.8333, 0.1667, 0.2124], ["C", 0.1667, 0.6667, 0.2257], ["C", 0.3333, 0.0, 0.2257], ["C", 0.1667, 0.1667, 0.2257], ["C", 0.3333, 0.5, 0.2257], ["C", 0.5, 0.8333, 0.2257], ["C", 0.5, 0.3333, 0.2257], ["C", 0.6667, 0.6667, 0.2257], ["C", 0.8333, 0.0, 0.2257], ["C", 0.6667, 0.1667, 0.2257], ["C", 0.8333, 0.5, 0.2257], ["C", 0.0, 0.8333, 0.2257], ["C", 0.0, 0.3333, 0.2257], ["H", 0.1667, 0.6667, 0.2482], ["H", 0.3333, 0.0, 0.2482], ["H", 0.1667, 0.1667, 0.2482], ["H", 0.3333, 0.5, 0.2482], ["H", 0.5, 0.8333, 0.2482], ["H", 0.5, 0.3333, 0.2482], ["H", 0.6667, 0.6667, 0.2482], ["H", 0.8333, 0.0, 0.2482], ["H", 0.6667, 0.1667, 0.2482], ["H", 0.8333, 0.5, 0.2482], ["H", 0.0, 0.8333, 0.2482], ["H", 0.0, 0.3333, 0.2482], ["O", 0.4797, 0.3904, 0.8992], ["O", 0.2079, 0.0559, 0.8219], ["P", 0.8513, 0.5016, 0.6267], ["Si", 0.1654, 0.826, 0.9323], ["Si", 0.5995, 0.0554, 0.6851], ["O", 0.5737, 0.8619, 0.7901], ["O", 0.6793, 0.3303, 0.9647], ["O", 0.621, 0.0193, 0.6514], ["O", 0.3441, 0.3738, 0.6548], ["O", 0.6337, 0.0108, 0.8321], ["O", 0.6238, 0.1379, 0.9241], ["O", 0.7521, 0.0962, 0.6986], ["O", 0.9606, 0.2267, 0.7343], ["O", 0.8681, 0.395, 0.9226], ["O", 0.1631, 0.811, 0.9664], ["Si", 0.669, 0.5785, 0.7794], ["O", 0.1966, 0.8616, 0.6116], ["O", 0.5784, 0.194, 0.6872], ["Si", 0.4791, 0.5152, 0.8784], ["O", 0.4645, 0.2422, 0.819], ["O", 0.1107, 0.1882, 0.6588], ["O", 0.5154, 0.4362, 0.782], ["O", 0.7468, 0.6354, 0.8095], ["Si", 0.1599, 0.0882, 0.9417], ["P", 0.0511, 0.9598, 0.6999], ["O", 0.3289, 0.1338, 0.6115], ["O", 0.9216, 0.9862, 0.7076], ["O", 0.2134, 0.5104, 0.6556], ["O", 0.2247, 0.3689, 0.6998], ["P", 0.2565, 0.2698, 0.68], ["P", 0.7294, 0.0072, 0.6325], ["O", 0.5183, 0.1505, 0.8603], ["O", 0.5974, 0.5589, 0.8532], ["P", 0.9819, 0.3829, 0.7336], ["O", 0.8246, 0.1937, 0.964], ["O", 0.2941, 0.1434, 0.8671], ["O", 0.8805, 0.5059, 0.6564], ["O", 0.0234, 0.0426, 0.9639], ["P", 0.6733, 0.6644, 0.9523], ["O", 0.6494, 0.4191, 0.714], ["Si", 0.7523, 0.2654, 0.9429], ["O", 0.5421, 0.8563, 0.9236], ["P", 0.4512, 0.7629, 0.7069], ["O", 0.3097, 0.6393, 0.9658], ["O", 0.8075, 0.6628, 0.9667], ["O", 0.1354, 0.4837, 0.9207], ["Si", 0.5031, 0.9983, 0.8516], ["O", 0.4667, 0.001, 0.6101], ["Si", 0.4345, 0.2564, 0.7841], ["O", 0.9828, 0.5039, 0.6102], ["Si", 0.1649, 0.4944, 0.9541], ["O", 0.6606, 0.8707, 0.6136], ["O", 0.4648, 0.9153, 0.6995], ["Si", 0.6138, 0.8236, 0.7596], ["O", 0.1761, 0.3462, 0.6111], ["O", 0.2637, 0.2301, 0.7821], ["O", 0.4805, 0.6606, 0.8894], ["O", 0.7687, 0.5297, 0.7595], ["P", 0.3624, 0.1127, 0.8395], ["O", 0.0199, 0.917, 0.6668], ["O", 0.0719, 0.4817, 0.7553], ["O", 0.4747, 0.8772, 0.8754], ["Si", 0.8454, 0.0672, 0.722], ["P", 0.0126, 0.51, 0.9067], ["O", 0.3001, 0.1436, 0.9638], ["P", 0.197, 0.06, 0.7881], ["O", 0.6127, 0.4177, 0.6601], ["O", 0.8414, 0.6348, 0.6129], ["O", 0.287, 0.6513, 0.7037], ["O", 0.2065, 0.2041, 0.9161], ["Si", 0.3076, 0.4752, 0.6309], ["O", 0.0586, 0.6662, 0.9192], ["O", 0.6593, 0.7019, 0.762], ["O", 0.5511, 0.7379, 0.6898], ["P", 0.5729, 0.8294, 0.8922], ["O", 0.4068, 0.2862, 0.6947], ["O", 0.8074, 0.1419, 0.613], ["O", 0.0662, 0.8536, 0.7159], ["O", 0.3383, 0.0038, 0.6554], ["O", 0.7392, 0.9701, 0.7462], ["P", 0.7314, 0.6942, 0.8391], ["O", 0.497, 0.9831, 0.967], ["O", 0.3455, 0.0711, 0.7777], ["O", 0.6749, 0.8015, 0.9663], ["P", 0.5637, 0.3338, 0.6857], ["O", 0.3508, 0.9558, 0.835], ["P", 0.3321, 0.999, 0.6249], ["O", 0.8645, 0.765, 0.855], ["O", 0.308, 0.3993, 0.8699], ["O", 0.3297, 0.6325, 0.6126], ["O", 0.6801, 0.664, 0.9219], ["O", 0.7132, 0.3637, 0.6124], ["Si", 0.4979, 0.9752, 0.9332], ["O", 0.463, 0.5, 0.6132], ["O", 0.6496, 0.7832, 0.8315], ["O", 0.0084, 0.0023, 0.6132], ["Si", 0.1878, 0.4943, 0.6887], ["O", 0.1092, 0.9364, 0.9256], ["O", 0.1828, 0.1192, 0.6998], ["Si", 0.3125, 0.2707, 0.8885], ["O", 0.0043, 0.499, 0.8765], ["O", 0.8398, 0.0013, 0.6517], ["P", 0.6985, 0.3866, 0.743], ["O", 0.0269, 0.4987, 0.9682], ["O", 0.0245, 0.434, 0.7019], ["P", 0.6924, 0.9285, 0.8145], ["O", 0.725, 0.907, 0.8847], ["O", 0.3335, 0.9109, 0.9222], ["O", 0.5333, 0.5312, 0.9661], ["O", 0.5751, 0.2647, 0.759], ["O", 0.1706, 0.3545, 0.9665], ["O", 0.8122, 0.3431, 0.7349], ["Si", 0.0056, 0.0302, 0.6466], ["O", 0.8414, 0.0121, 0.8053], ["O", 0.0579, 0.9551, 0.7764], ["O", 0.4708, 0.7661, 0.7395]]}, "definitions": "The barrier for holes is the channel's valence edge less the insulator's, and that for electrons is the insulator's conduction edge less the channel's. By our own rule, the glass's valence edge passes over one filled level for every 20 anions, which in oxides usually puts it 0.2 to 0.7 eV under the highest, and with nitrogen can put it further. Its conduction edge passes over up to as many empty levels that are spread over fewer than ten atoms.", "run_times": ["r²SCAN and HSE06 on the channel's crystal (8 atoms): 8 s on 16 vCPUs (Intel Xeon).", "melt, quench and vibrations of the glass with PET-MAD, 6 runs (117 atoms): 1,514 to 3,008 s each on 4 vCPUs (AMD EPYC, Intel Xeon).", "r²SCAN relaxation of the glass in the DFT code, 6 runs (117 atoms): 183 to 1,057 s each on 16 vCPUs (AMD EPYC).", "levels of the glass in the DFT code, once with HSE06 and twice with dielectric-dependent PBE0, 6 runs (117 atoms): 254 to 480 s each on 16 vCPUs (AMD EPYC).", "melt and quench of the insulator on the channel with PET-MAD, 10 runs (284 atoms): 768 to 2,045 s each on 16 vCPUs (AMD EPYC, Intel Xeon).", "r²SCAN relaxation of the stack in the DFT code, 10 runs (380 atoms): 212 to 652 s each on 16 vCPUs (AMD EPYC, Intel Xeon)."]}